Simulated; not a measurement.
{"formula": "NaCeSn", "space_group": "P6_3/mmc", "property": "orbital make-up of the electronic states", "method": {"name": "r²SCAN, with Löwdin's projections of the states", "program": "our DFT code", "known_error": "In our tests on 61 crystals, our DFT code and VASP agreed within 0.05 eV on a centre and 1 point on a share nine times in ten, but another choice of orbitals often changes a share by 10 to 60% of itself, and typically moves a centre by 0.1 eV, or by 0.3 for an early metal's d and 0.7 for a metal's p."}, "notes": ["Our DFT code projects the states on free atoms' orbitals, made orthogonal by Löwdin's method, and our own script averages over energy, so counts and shares are approximate.", "A shell's centre is the mean energy of the middle 80% of its filled states, over all its element's atoms, and its marks are the means around their 10% and 90% points. Its count includes its share of the bonds, so a formally empty shell has one too.", "Energies are from the Fermi level, and states are counted down to −12 eV, or −17 for Ce 5d, Sn 5s and Sn 5p. A shell may have gaps between its marks, so its centre is a mean and needn't be a level. Weight in a distant band can pull a mark far out, and the centre too.", "Densities of states are of both spins, and are converged to about 5%, except beside narrow peaks and in dips. Those at the Fermi level are averaged over about 0.1 eV, so beside a steep edge they take in its tail.", "The rest of the states lies in shells that aren't named, such as most elements' outer s, or in no orbital, as between the atoms. Most metals' empty p shells aren't projected on, so their neighbours' counts and shares take in part of that weight.", "The d shell of Ce is wide enough to take in part of the neighbours' states, so its weight in the filled states and at the Fermi level can be too high.", "These states are calculated without spin–orbit coupling, which would split Ce 4f and Sn 5p.", "The remaining notes are on the crystal's structure and ground state.", "r²SCAN leaves the 4f electron of trivalent Ce at the Fermi level, which can make an insulator a metal. A partly filled 4f shell has several states in r²SCAN, and a calculation can end in one that is up to 0.1 eV per atom above the lowest.", "r²SCAN can give a metal moments that are too large, or that the real one lacks, and can choose the wrong order."], "caution": "The crystal's structure or ground state is in some doubt; see the notes after the results.", "values": {"filled_shells": {"Ce 5d": {"electrons_per_atom": 2.2, "centre_eV": -1.69, "lower_mark_eV": -5.4, "upper_mark_eV": -0.7}, "Ce 4f": {"electrons_per_atom": 1.1, "centre_eV": -0.57, "lower_mark_eV": -1.1, "upper_mark_eV": -0.4}, "Sn 5s": {"electrons_per_atom": 1.4, "centre_eV": -6.85, "lower_mark_eV": -7.3, "upper_mark_eV": -6.3}, "Sn 5p": {"electrons_per_atom": 3.2, "centre_eV": -1.51, "lower_mark_eV": -2.6, "upper_mark_eV": -0.8}}, "states_at_the_fermi_level_per_eV_per_atom": 0.13, "mean_states_per_eV_per_atom_in_ranges_from_the_fermi_level": {"−1.5 to 0 eV": 1.0, "−0.3 to 0 eV": 0.15, "0 to 0.3 eV": 0.2, "0 to 1.5 eV": 2.71}, "shares_at_the_fermi_level_percent": {"Ce 5d": 49, "Ce 4f": 27, "Sn 5p": 19, "the rest": 5}, "states_at_the_fermi_level_per_eV_per_atom_of_its_element": {"Ce 5d": 0.19, "Ce 4f": 0.11, "Sn 5s": 0.001, "Sn 5p": 0.074}}, "structure": {"cell": {"a": 5.564, "c": 6.643}, "sites": [["Na", "2a", 0, 0, 0], ["Ce", "2c", "1/3", "2/3", 0.25], ["Sn", "2d", "1/3", "2/3", 0.75]], "relaxed_in": "r²SCAN", "starting_structure": "a calculated one from the Open Quantum Materials Database"}, "ground_state": {"method": "r²SCAN", "program": "our DFT code", "energy_above_hull_meV_per_atom": 0, "magnetic_order": "antiferromagnetic", "kind_of_order_is_decided_in_this_method": false}, "notes_on_the_results": {"notes": ["Within 1.5 eV of the Fermi level the density of states, per eV and atom and averaged over about 0.1 eV, is highest (7.68) at +1.40 eV. Within 1.5 eV of the Fermi level it is lowest (0.12) at −0.05 eV.", "The remaining notes are on the crystal's structure and ground state.", "The magnetic order is undecided, since the lowest states are too close to rank with confidence."]}, "run_times": {"this_property": ["Our DFT code, r²SCAN single point with density of states (12 atoms, 8×8×8 k-mesh, 14×14×14 k-mesh for the density of states, spin-polarised): 12 min on 16 vCPUs (Intel Xeon)."]}}